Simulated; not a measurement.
{"formula": "SrAgAl2", "space_group": "Cmcm", "property": "relaxed structure and formation energy", "method": {"name": "r²SCAN", "program": "dft", "known_error": "On alloys and other crystals with few anions or none in our tests, it missed measured formation enthalpies by 0.05 eV per atom and volumes by 1.5% on average. Its competing phases and elements may have used any of our builds. Put on one zero, their energies agreed within 0.13 meV per atom in nine of ten, but about one magnetic run in fifty ended in another state."}, "notes": ["A learned potential took the relaxation's first steps, and DFT finished it. No distortion of lower symmetry was looked for, except any that an order of spins or orbitals brings, so the crystal may be unstable against one.", "The hull is built from a list of measured and predicted phases of these elements, in the same method. Most of those were relaxed by a learned potential and then loosely by DFT, which in a few left the potential's cell as it was.", "In our tests the cohesive energies of 22 transition metals missed by 0.4 eV per atom on average, and a compound carries its elements' errors in proportion.", "The states at the Fermi level are averaged over about 0.1 eV.", "The formation energy is relative to fcc Sr (ferromagnetic in r²SCAN, unlike the real metal; the moments lower that metal by about 8 meV per Sr atom), fcc Ag and fcc Al.", "Our list of phases has no other structure of this formula, so none was compared."], "values": {"formation_energy_eV_per_atom": -0.265, "energy_above_hull_meV_per_atom": 35, "cohesive_energy_eV_per_atom": 3.23, "band_gap_eV": 0.0, "states_at_fermi_level_per_eV_per_atom": 0.38, "unenhanced_sommerfeld_coefficient_mJ_per_K2_per_mol_of_atoms": 0.91, "density_g_per_cm3": 4.38, "volume_Å3_per_atom": 23.67, "magnetic_order": "none", "dimensions_of_bonding": 3, "is_polar": false, "nearest_neighbours_Å": {"Ag–Al": 2.62, "Sr–Ag": 3.23}, "neighbours": {"Sr": "3 Ag (1 at 3.23 and 2 at 3.40 Å), 10 Al (4 at 3.49, 2 at 3.54 and 4 at 3.66 Å) and 2 Sr at 3.92 Å", "Ag": "6 Al (2 at 2.62 and 4 at 2.65 Å) and 3 Sr (1 at 3.23 and 2 at 3.40 Å)", "Al": "3 Ag (1 at 2.62 and 2 at 2.65 Å), 3 Al (1 at 2.80 and 2 at 2.98 Å) and 5 Sr (2 at 3.49, 1 at 3.54 and 2 at 3.66 Å)"}, "lowest_mixture_of_other_formulas": [{"formula": "SrAg2Al3", "space_group": "P6/mmm", "share_of_atoms": 0.6, "formation_energy_eV_per_atom": -0.302, "structure_is_from": "Alexandria"}, {"formula": "SrAl2", "space_group": "Imma", "share_of_atoms": 0.3, "formation_energy_eV_per_atom": -0.3, "structure_is_from": "the Materials Project"}, {"formula": "SrAg", "space_group": "Pnma", "share_of_atoms": 0.1, "formation_energy_eV_per_atom": -0.289, "structure_is_from": "the Materials Project"}], "energy_above_that_mixture_meV_per_atom": 35}, "structure": {"cell": {"a": 4.332, "b": 11.698, "c": 7.474}, "sites": [["Sr", "4c", 0, 0.0505, 0.25], ["Ag", "4c", 0, 0.7742, 0.25], ["Al", "8f", 0, 0.328, 0.0627]], "relaxed_in": "r²SCAN", "before_relaxation": {"source": "a calculated one from the Alexandria database", "space_group": "Cmcm", "cell": {"a": 4.394, "b": 11.673, "c": 7.427}, "sites": [["Sr", "4c", 0, 0.0543, 0.25], ["Ag", "4c", 0, 0.7773, 0.25], ["Al", "8f", 0, 0.3341, 0.0615]]}}, "notes_on_the_results": {"notes": ["No moments survive from a start with parallel spins."]}, "run_times": {"relaxation_and_ground_state": ["The learned potential PET-MAD, first guess at the structure, which DFT may not use (8 atoms): 12 s on 4 vCPUs (AMD EPYC).", "r²SCAN single point, 4 runs (8 atoms): from 7 s (162 k-points, light settings) to 19 s (540 k-points) on 4 vCPUs (AMD EPYC), summing to 46 s.", "r²SCAN relaxation, 2 runs (8 atoms): 11 s (240 k-points, 6 steps) and 11 s (540 k-points, 4 steps) on 16 vCPUs (AMD EPYC).", "r²SCAN single point with band energies (8 atoms, 240 k-points, bands at 217 k-points): 9 s on 16 vCPUs (AMD EPYC).", "Together these used 12 vCPU-minutes."]}}